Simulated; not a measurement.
{"formula": "Zr2Ni2AlBi", "space_group": "I-42d", "property": "Raman spectrum", "method": {"name": "harmonic modes at Γ, from force constants, Born charges and Raman tensors by perturbation theory in r²SCAN, with Placzek's formula for a powder's areas at 532 nm and 300 K, off resonance", "program": "The DFT code, with our own scripts for the modes, their symmetries and their areas", "known_error": "In our tests on 40 insulators, half of 110 measured Raman lines were met within 1.4%, and nine in ten within 7%."}, "notes": ["Strongest means of largest area. Widths aren't calculated, and a narrow line may stand taller.", "Only a few kinds of bond are examined in naming a mode's motion, so it may also stretch others.", "Polar modes are given at their transverse frequencies, with only the Raman area that is scattered within about 15 cm⁻¹ of those. Their longitudinal and oblique waves scatter at other frequencies, and are left out of the lines, the total and the shares.", "The vibrations are calculated without spin–orbit coupling, which can shift them with such heavy atoms.", "Stability away from Γ wasn't calculated.", "The remaining notes are on the crystal's structure and ground state.", "In an intermetallic compound, boride, carbide or silicide of a transition metal, the gap in r²SCAN can be too wide as well as too narrow."], "caution": "Some of these results are doubtful; see the notes after them.", "values": {"lines_allowed_by_symmetry": 20, "strongest_line_cm-1": null, "strongest_line_percent_of_area": null, "strongest_line_efficiency_1e-9_per_cm_per_sr": null, "total_efficiency_1e-9_per_cm_per_sr": null, "lines": [{"frequency_cm-1": 82, "symmetry": "B1", "area_percent_of_strongest": null, "kinetic_energy_and_motion": "Bi 72%, Zr 24%"}, {"frequency_cm-1": 84, "symmetry": "E", "area_percent_of_strongest": null, "kinetic_energy_and_motion": "Bi 70%, Zr 26%"}, {"frequency_cm-1": 105, "symmetry": "E", "area_percent_of_strongest": null, "kinetic_energy_and_motion": "Zr 52%, Bi 38%"}, {"frequency_cm-1": 129, "symmetry": "E", "area_percent_of_strongest": null, "kinetic_energy_and_motion": "Zr 76%"}, {"frequency_cm-1": 133, "symmetry": "B2", "area_percent_of_strongest": null, "kinetic_energy_and_motion": "Bi 57%, Zr 20%, Ni 19%"}, {"frequency_cm-1": 165, "symmetry": "E", "area_percent_of_strongest": null, "kinetic_energy_and_motion": "Ni 67%, Zr 26%"}, {"frequency_cm-1": 168, "symmetry": "B1", "area_percent_of_strongest": null, "kinetic_energy_and_motion": "Zr 62%, Bi 25%"}, {"frequency_cm-1": 178, "symmetry": "A1", "area_percent_of_strongest": null, "kinetic_energy_and_motion": "Zr 80%, Ni 20%"}, {"frequency_cm-1": 178, "symmetry": "E", "area_percent_of_strongest": null, "kinetic_energy_and_motion": "Ni 85%"}, {"frequency_cm-1": 201, "symmetry": "B2", "area_percent_of_strongest": null, "kinetic_energy_and_motion": "Ni 75%, Zr 22%"}, {"frequency_cm-1": 204, "symmetry": "A1", "area_percent_of_strongest": null, "kinetic_energy_and_motion": "Ni 80%, Zr 20%"}, {"frequency_cm-1": 205, "symmetry": "E", "area_percent_of_strongest": null, "kinetic_energy_and_motion": "Zr 45%, Ni 31%, Bi 23%; stretches Ni–Bi"}, {"frequency_cm-1": 215, "symmetry": "B1", "area_percent_of_strongest": null, "kinetic_energy_and_motion": "Ni 96%; stretches Ni–Bi"}, {"frequency_cm-1": 226, "symmetry": "E", "area_percent_of_strongest": null, "kinetic_energy_and_motion": "Zr 57%, Ni 33%"}, {"frequency_cm-1": 236, "symmetry": "E", "area_percent_of_strongest": null, "kinetic_energy_and_motion": "Ni 48%, Zr 43%; stretches Ni–Bi"}, {"frequency_cm-1": 236, "symmetry": "B2", "area_percent_of_strongest": null, "kinetic_energy_and_motion": "Ni 82%; stretches Ni–Bi"}, {"frequency_cm-1": 287, "symmetry": "E", "area_percent_of_strongest": null, "kinetic_energy_and_motion": "Al 86%"}, {"frequency_cm-1": 296, "symmetry": "E", "area_percent_of_strongest": null, "kinetic_energy_and_motion": "Al 80%, Zr 17%"}, {"frequency_cm-1": 309, "symmetry": "B2", "area_percent_of_strongest": null, "kinetic_energy_and_motion": "Al 90%"}, {"frequency_cm-1": 325, "symmetry": "B1", "area_percent_of_strongest": null, "kinetic_energy_and_motion": "Al 86%"}], "optical_modes_by_where_symmetry_allows_them": {"Raman": "2A1 + 4B1", "Raman and infrared": "4B2 + 10E", "neither Raman nor infrared": "3A2"}, "mean_electronic_permittivity": 20.72}, "structure": {"cell": {"a": 6.09, "c": 12.172}, "sites": [["Zr", "8c", 0, 0, 0.2425], ["Ni", "8d", 0.2361, 0.25, 0.125], ["Al", "4a", 0, 0, 0], ["Bi", "4b", 0, 0, 0.5]], "relaxed_in": "r²SCAN", "starting_structure": "a calculated one from the Open Quantum Materials Database"}, "ground_state": {"method": "r²SCAN", "program": "dft", "energy_above_hull_meV_per_atom": 0, "magnetic_order": "none"}, "notes_on_the_results": {"notes": ["In r²SCAN the least direct gap is only 0.69 eV, under our limit of 0.7 eV, below which a response of third order depends strongly on the gap, and may not be converged. So the lines' areas are unsettled, and nothing that rests on them counts as a value.", "By the unsettled areas, the line of largest area, at 178 cm⁻¹ and of symmetry A1, has an efficiency of 4547 × 10⁻⁹ per cm and steradian, and 38% of the area of all the transverse lines. Together, they have 11867 × 10⁻⁹ per cm and steradian.", "In the vibration at 178 cm⁻¹, with the largest move of an atom taken as 0.1 Å, the first-order changes of length include −0.02 to +0.02 Å for Zr–Ni (2.54 to 2.74 Å long), +0.03 Å for Ni–Al (2.59 Å long) and −0.04 Å for Ni–Bi (2.69 Å long).", "With a least direct gap of only 0.69 eV in r²SCAN, the Raman strengths are rough, and in our test a gap of 1.2 eV gave ZnO the wrong strongest line. They grow fast as a gap narrows, so any error in the gap shows in them, and a laser of 2.33 eV that is near the real gap, or above it, gives other strengths, by resonance."]}, "run_times": {"this_property": ["r²SCAN DFPT Γ-point phonons, permittivity and Born charges with their ground state (12 atoms, 200 k-points, further k-points of its own for the field's response): 1.8 min on 16 vCPUs (AMD EPYC).", "r²SCAN DFPT Raman tensors and χ⁽²⁾ with their ground state (12 atoms, 4×4×4 k-mesh, 7×7×7 k-mesh for the density and further k-points of its own for the field's response): 8.7 min on 16 vCPUs (AMD EPYC).", "Together these used 2.8 vCPU-hours."]}}